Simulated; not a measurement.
{"formula": "CdZnGe2As4", "space_group": "I-4", "property": "dielectric response", "method": {"name": "r²SCAN perturbation theory, at 0 K", "program": "dft", "known_error": "In our tests against measurements, in r²SCAN, electronic permittivities of main-group and closed-shell compounds were typically 4% too high (65 crystals), and static ones under 20 were 4% off (85, mostly measured at room temperature)."}, "notes": ["In our tests on crystals that have gaps under 1.5 eV and no Pb or Bi, the electronic permittivity was up to 40% off.", "The indices and the reflectance, at normal incidence, hold well below the gap and above the vibrations, and the polarisability is by Clausius and Mossotti's relation. A single permittivity is a mean over directions, and the single index and the reflectance follow from the mean electronic permittivity. The principal indices are listed lowest first, and the birefringence is their spread.", "Tensors have x along a and y in the plane of a and b, and a Born tensor is that of the atom at its site's listed position, with a row for each direction of the field. An element's sites are numbered in the structure's order.", "The listed frequencies are harmonic, at Γ and transverse, with each degenerate set given once. Stability away from Γ wasn't calculated.", "The static permittivity is for a cell that keeps its shape, so it leaves out any part from a piezoelectric strain."], "caution": "Some of these results are doubtful; see the notes after them.", "values": {"static_permittivity": 16.6, "electronic_permittivity": 14.6, "ionic_permittivity": 1.97, "refractive_index": 3.82, "principal_refractive_indices": [3.781, 3.781, 3.905], "birefringence": 0.124, "reflectance_below_the_gap": 0.343, "electronic_polarisability_Å3_per_formula_unit": 37.4, "static_permittivity_tensor": [[16.4, 0, 0], [0, 16.4, 0], [0, 0, 17.0]], "electronic_permittivity_tensor": [[14.3, 0, 0], [0, 14.3, 0], [0, 0, 15.2]], "born_charges_e": [{"site": "Cd", "mean": 2.0, "tensor": [[2.06, 0.09, 0], [-0.09, 2.06, 0], [0, 0, 1.89]]}, {"site": "Zn", "mean": 1.99, "tensor": [[2.16, -0.07, 0], [0.07, 2.16, 0], [0, 0, 1.64]]}, {"site": "Ge1", "mean": 1.87, "tensor": [[1.77, -0.36, 0], [0.36, 1.77, 0], [0, 0, 2.08]]}, {"site": "Ge2", "mean": 2.0, "tensor": [[2.06, 0.28, 0], [-0.28, 2.06, 0], [0, 0, 1.87]]}, {"site": "As", "mean": -1.97, "tensor": [[-1.94, 0.16, -0.01], [0.13, -2.09, 0.05], [-0.02, 0.15, -1.87]]}], "infrared_active_frequencies_cm-1": [58, 78, 94, 102, 169, 203, 213, 222, 248, 251, 265, 267], "permittivity_that_each_adds": [0.03, 0.02, 0.0, 0.05, 0.28, 0.05, 0.25, 0.29, 0.05, 0.11, 0.67, 0.17], "other_optical_frequencies_cm-1": [186, 194, 207], "highest_polar_longitudinal_frequency_cm-1": 276}, "structure": {"cell": {"a": 5.818, "c": 11.288}, "sites": [["Cd", "2a", 0, 0, 0], ["Zn", "2c", 0, 0.5, 0.25], ["Ge", "2b", 0, 0, 0.5], ["Ge", "2d", 0, 0.5, 0.75], ["As", "8g", 0.2352, 0.2385, 0.6299]], "relaxed_in": "r²SCAN", "starting_structure": "a calculated one from the Open Quantum Materials Database"}, "ground_state": {"method": "r²SCAN", "program": "dft", "energy_above_hull_meV_per_atom": 10, "magnetic_order": "none"}, "notes_on_the_results": {"notes": ["The k-mesh may be coarse for the vibrations. It wasn't refined further, since a small error in their forces would change the static permittivity by under 4%.", "The least direct gap is only 0.32 eV in r²SCAN, whose gaps are usually too narrow, so the electronic permittivity and the figures that follow from it may be too large. In our tests r²SCAN's ε∞ was 7% above measurement in GaAs, but 29% in Cu₂O, whose band edge has d states.", "Of the 1.97 that the ions add to the mean permittivity, 0.67 comes from the vibration at 265 cm⁻¹ (kinetic energy 54% Ge and 45% As), 0.29 from that at 222 cm⁻¹ (61% As and 30% Zn) and 0.28 from that at 169 cm⁻¹ (30% Zn, 27% Cd, 25% Ge and 18% As). The polar vibrations' mean frequency, weighted by what each adds and taken over inverse squares, is 214 cm⁻¹. That leaves out those under 102 cm⁻¹, which together add only 0.05.", "The lowest optical vibration's kinetic energy is 37% As, 35% Cd and 19% Zn, and the highest one's 53% As and 46% Ge.", "The remaining notes are on the crystal's structure and ground state.", "In r²SCAN, a gap as narrow as this crystal's is often half the real one, or less."]}, "run_times": {"this_property": ["r²SCAN DFPT Γ-point phonons, permittivity and Born charges with their ground state (8 atoms, 200 k-points, 7,488-point non-uniform k-mesh for the field's response in a reduced basis): 58 min on 32 vCPUs (Intel Xeon).", "r²SCAN DFPT permittivity and Born charges with their ground state (8 atoms, 800 k-points, 13,600-point non-uniform k-mesh for the field's response in a reduced basis): 2.8 h on 32 vCPUs (Intel Xeon).", "Together these used 121 vCPU-hours."]}}